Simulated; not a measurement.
{"formula": "Li2TlAgCl6", "space_group": "R3", "property": "Bader charges", "method": {"name": "r²SCAN, with Bader's analysis of the density", "program": "our DFT code", "known_error": "In our tests on over 100 crystals, our DFT code's and VASP's mean charges of an element differed by 0.01 e in the median, and by about 0.3 e at most, in perchlorates, where our DFT code's match a calculation with all the electrons."}, "notes": ["A Bader charge is not an oxidation state: in a salt it's usually smaller, and in an alloy it also counts how the atoms share the space.", "Our own script averages the atoms' charges, and gives any maximum of the density on a bond between two like atoms of a non-metal or metalloid to those atoms.", "The values leave out spin–orbit coupling.", "The remaining notes are on the crystal's structure and ground state.", "r²SCAN puts Cu's and Ag's filled d levels too high, so such a compound's gap is typically 1 to 2 eV too narrow, and can close."], "structure": {"cell": {"a": 6.553, "c": 18.012}, "sites": [["Li", "3a", 0, 0, 0], ["Li", "3a", 0, 0, 0.4949], ["Tl", "3a", 0, 0, 0.6887], ["Ag", "3a", 0, 0, 0.202], ["Cl", "9b", 0.0038, 0.3181, 0.0923], ["Cl", "9b", 0.0112, 0.6374, 0.2598]], "relaxed_in": "r²SCAN", "starting_structure": "a calculated one from the Alexandria database"}, "values": {"mean_charges_e": {"Li": 0.92, "Tl": 1.38, "Ag": 0.66, "Cl": -0.65}, "mean_basin_volumes_Å3": {"Li": 3.8, "Tl": 18.2, "Ag": 19.8, "Cl": 29.6}}, "ground_state": {"method": "r²SCAN", "program": "our DFT code", "energy_above_hull_meV_per_atom": 6, "magnetic_order": "none"}, "run_times": {"this_property": ["Our DFT code, r²SCAN single point with Bader charges (10 atoms, 200 k-points): 19 s on 4 vCPUs (Intel Xeon)."]}}